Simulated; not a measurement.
{"material": "amorphous SiO₂/largely crystalline HfO₂ with an oxide layer of 75% Sr and 25% B", "family": "dipole layers between amorphous silica and largely crystalline hafnia", "design": {"dopant": "B", "codopant": "Sr", "share": 75}, "added_cations_1e14_per_cm2": {"B": 1.81, "Sr": 5.44}, "method": "Learned potentials made this structure. NEP89 quenched the two films, and PET-MAD relaxed them, and then, with every mass set to 25 u, melted the middle of the stack at 5000 K, held it at 3200 K for 4.5 ps, cooled it to 1400 K in 9 ps and then to 100 K, and relaxed it. r²SCAN at 500 eV (PAW, Γ point, dipole correction) then relaxed it for up to 12 steps, towards 0.12 eV/Å. Atoms tagged 0 stayed where the potentials put them, and those tagged 2 moved as one body. The undoped stacks' and crystalline oxides' values were calculated beforehand in the DFT code, with the same PAW files. A threshold shift is the vacuum step of a blank, which is the same stack with a layer of HfO₂, less this stack's.", "check_against_measurements": "This method missed its check: for six elements, differences between mean shifts were 0.32 V off, where 0.25 was allowed and predicting no change gives 0.44. That supports a large change's direction, and not its size. The other quantities are unchecked. No measured shift was compared for B. Measured with Sr alone, in other stacks: the most negative of five caps of unknown dose (Kirsch et al., Applied Physics Letters, 2008), whose shifts were 0.25 to 0.6 V in size (Sivasubramani et al., VLSI Symposium 2007).", "limits": "There is no silicon channel, gate metal or fixed charge, and the layer was put at the interface by hand. The potentials have no explicit long-range electrostatics. PET-MAD's energies favour large dipoles more than r²SCAN's do, so it probably exaggerates differences between layers. The slab's free faces can set its gap. The melt's height is fixed by an assumed volume for each oxide, which the added thickness mostly repeats.", "note": "This is one small glass. Its step scatters from glass to glass by 0.6 to 1.2 V, depending on the layer, so only the mean of many is a prediction. A state's shares are as the DFT code divides it among the atoms, and another division would give other shares.", "zero_of_the_shifts": "The blank only adds HfO₂ to HfO₂, which should shift nothing, yet its vacuum step lies 0.26 ± 0.05 V from that of the stack with no layer, for an unknown cause. So the zero of these shifts is unsure by about that much, and those from the blank were mostly more negative than the measured ones.", "threshold_shift_of_all_cells_V": {"mean": -0.932, "standard_error": 0.089, "cells": 127, "mean_from_the_stack_with_no_layer": -0.661}, "r2SCAN": {"vacuum_step_hafnia_less_silica_eV": -0.644, "slab_gap_eV": 4.27, "highest_filled_state_shares": {"O": 0.95, "Si": 0.0, "Hf": 0.05, "Sr": 0.0, "B": 0.0}, "lowest_empty_state_shares": {"O": 0.64, "Si": 0.26, "Hf": 0.01, "Sr": 0.08, "B": 0.01}, "threshold_shift_V": -0.974, "largest_force_left_eV_per_angstrom": 0.048, "dopants": {"B": {"effective_coordination_number": 2.92, "oxygen_bond_angstrom": 1.371, "share_of_its_oxygens_on_Si": 0.33, "share_of_its_oxygens_on_Hf": 0.5}, "Sr": {"effective_coordination_number": 5.43, "oxygen_bond_angstrom": 2.526, "share_of_its_oxygens_on_Si": 0.64, "share_of_its_oxygens_on_Hf": 0.46}}, "Si_O_Si_bridges": 41, "oxygens_on_one_Si": 14, "O_O_bonds": 0}, "structure_from_the_learned_potentials": {"cell_angstrom": [10.5, 10.5, 29.0], "elements": "O O O O O O Si Si O Si Si O Si Si O O O Si O O O O O Si O Si O O O O O O Si O O Si Si Si O Si O O O O Si O O O Si O O Si Si Si O Si O O O Si O Si O O O Si O O O Si O O O Hf O Hf O O Hf O O O O O Hf Hf O O O O O O Hf O Hf O O O O Hf O O O O O O Hf Hf Hf Hf O O Hf O O O Hf Hf O O O Hf O O O Hf Hf Hf O Hf O O O Hf Hf O O Hf O O O O O Hf O O Sr Sr O O O Sr B O Sr Sr O Sr O B O", "tags": "01001011010111000000111110000110010111011001010100001110001000111111111121122112221212221211211211112221111212112222212221212222212112111211211111111111111111111", "positions_angstrom": [[6.141, 8.973, 7.397], [10.384, 4.299, 12.486], [9.391, 1.949, 9.156], [10.166, 5.298, 6.35], [0.963, 7.776, 9.97], [6.963, 2.756, 8.509], [8.303, 3.218, 9.361], [0.011, 0.088, 12.244], [1.742, 6.793, 5.578], [4.365, 8.792, 10.599], [8.683, 5.002, 6.957], [6.83, 10.308, 13.549], [9.169, 4.745, 13.501], [1.916, 10.428, 16.497], [5.403, 3.307, 6.551], [3.148, 7.397, 7.755], [1.824, 9.548, 8.08], [3.17, 6.574, 6.351], [3.683, 3.306, 8.529], [4.172, 9.455, 9.146], [5.714, 9.298, 11.369], [1.428, 2.691, 18.06], [9.289, 6.947, 11.222], [3.442, 3.42, 10.18], [7.368, 7.849, 12.728], [0.199, 6.823, 6.101], [8.494, 9.266, 6.673], [4.538, 7.1, 5.622], [6.724, 8.22, 5.101], [3.583, 1.864, 10.689], [4.617, 4.466, 10.721], [7.877, 6.436, 6.735], [0.592, 8.653, 8.666], [2.085, 4.091, 10.887], [10.077, 9.801, 9.15], [9.08, 0.442, 9.599], [0.294, 7.516, 11.408], [6.153, 8.968, 12.971], [7.638, 0.006, 8.911], [7.784, 6.597, 11.77], [4.036, 0.981, 13.043], [3.407, 5.007, 6.602], [8.854, 4.558, 8.53], [1.31, 6.438, 12.147], [5.357, 8.448, 6.04], [7.877, 5.295, 12.709], [4.016, 9.436, 6.382], [1.419, 0.826, 11.816], [8.147, 7.855, 5.89], [7.968, 3.675, 6.271], [6.979, 1.038, 6.563], [7.304, 10.127, 7.384], [3.065, 0.714, 11.82], [5.27, 5.817, 10.021], [9.655, 3.584, 16.681], [4.506, 4.257, 7.518], [0.11, 7.644, 7.503], [5.345, 5.358, 8.431], [5.008, 8.351, 13.893], [3.329, 9.028, 7.83], [9.567, 7.525, 5.123], [6.842, 2.643, 6.899], [7.856, 3.223, 10.867], [10.147, 0.564, 13.695], [3.179, 9.544, 11.463], [8.252, 3.492, 15.864], [4.358, 7.153, 10.426], [1.883, 0.116, 18.16], [6.739, 6.245, 10.578], [1.42, 4.773, 12.232], [0.291, 8.902, 12.303], [9.2, 0.34, 11.238], [10.348, 3.567, 23.897], [6.666, 8.948, 18.314], [1.294, 8.159, 18.846], [10.346, 10.257, 22.372], [5.097, 9.139, 22.084], [6.856, 5.255, 20.245], [5.045, 6.301, 19.665], [5.096, 6.417, 21.885], [5.097, 3.887, 22.075], [6.844, 3.568, 23.894], [3.28, 10.469, 20.227], [8.596, 9.142, 22.079], [5.092, 1.433, 19.518], [6.846, 5.006, 22.365], [10.349, 6.373, 23.837], [10.344, 1.124, 23.848], [8.951, 5.588, 18.189], [1.595, 9.137, 22.08], [7.356, 4.811, 15.968], [3.462, 7.642, 20.029], [1.596, 7.665, 23.469], [6.618, 7.668, 19.878], [3.331, 3.685, 17.927], [8.597, 3.892, 22.083], [7.524, 2.062, 16.2], [2.822, 9.062, 16.477], [9.613, 5.882, 14.566], [3.365, 9.076, 18.647], [5.104, 1.166, 21.888], [8.596, 6.419, 21.882], [3.343, 8.813, 23.899], [6.839, 2.451, 19.554], [10.364, 5.503, 20.233], [0.308, 10.342, 16.307], [10.472, 4.095, 18.516], [1.596, 2.418, 23.473], [8.345, 6.569, 19.861], [5.096, 7.666, 23.471], [3.333, 5.169, 20.285], [8.762, 3.358, 14.285], [10.348, 5.004, 22.365], [3.347, 6.37, 23.841], [1.601, 6.414, 21.883], [10.345, 8.814, 23.896], [3.346, 10.251, 22.371], [10.344, 9.327, 18.162], [6.846, 6.374, 23.84], [6.847, 8.815, 23.897], [8.597, 1.172, 21.888], [1.582, 1.438, 19.74], [1.598, 3.885, 22.079], [8.851, 0.89, 17.906], [3.348, 3.564, 23.896], [3.347, 5.003, 22.366], [8.596, 7.669, 23.467], [5.098, 2.42, 23.47], [3.349, 1.122, 23.84], [8.448, 1.412, 19.852], [1.592, 1.165, 21.89], [6.957, 10.418, 20.073], [8.731, 8.414, 18.902], [6.847, 10.257, 22.372], [8.802, 6.442, 16.403], [10.383, 0.018, 20.055], [4.683, 5.158, 18.043], [8.597, 2.419, 23.474], [1.605, 5.23, 18.227], [10.009, 7.973, 16.595], [6.851, 1.125, 23.848], [2.882, 3.955, 15.844], [4.684, 2.273, 17.64], [1.777, 6.436, 19.826], [5.034, 10.276, 18.28], [4.953, 7.802, 18.015], [5.294, 6.345, 15.993], [0.803, 2.426, 14.997], [3.34, 2.523, 19.781], [2.18, 4.254, 13.584], [7.209, 10.3, 16.668], [2.649, 8.222, 14.027], [7.865, 0.946, 16.959], [7.267, 7.64, 16.621], [6.447, 1.52, 11.774], [8.843, 9.451, 14.868], [3.224, 6.067, 14.737], [5.003, 0.816, 15.561], [10.171, 2.659, 19.897], [2.795, 4.808, 14.783], [2.592, 1.008, 15.575]]}, "structure_after_r2SCAN": {"cell_angstrom": [10.5, 10.5, 29.0], "elements": "O O O O O O Si Si O Si Si O Si Si O O O Si O O O O O Si O Si O O O O O O Si O O Si Si Si O Si O O O O Si O O O Si O O Si Si Si O Si O O O Si O Si O O O Si O O O Si O O O Hf O Hf O O Hf O O O O O Hf Hf O O O O O O Hf O Hf O O O O Hf O O O O O O Hf Hf Hf Hf O O Hf O O O Hf Hf O O O Hf O O O Hf Hf Hf O Hf O O O Hf Hf O O Hf O O O O O Hf O O Sr Sr O O O Sr B O Sr Sr O Sr O B O", "tags": "01001011010111000000111110000110010111011001010100001110001000111111111121122112221212221211211211112221111212112222212221212222212112111211211111111111111111111", "positions_angstrom": [[6.141, 8.973, 7.397], [10.223, 4.063, 12.098], [9.391, 1.949, 9.156], [10.166, 5.298, 6.35], [0.945, 7.738, 9.948], [6.963, 2.756, 8.509], [8.304, 3.211, 9.351], [-0.008, -0.016, 12.262], [1.742, 6.793, 5.578], [4.356, 8.746, 10.576], [8.683, 5.002, 6.957], [6.82, 10.131, 13.506], [9.029, 4.358, 13.173], [1.827, 9.831, 16.18], [5.403, 3.307, 6.551], [3.148, 7.397, 7.755], [1.824, 9.548, 8.08], [3.17, 6.574, 6.351], [3.683, 3.306, 8.529], [4.172, 9.455, 9.146], [5.753, 9.155, 11.278], [1.35, 2.138, 17.669], [9.216, 6.863, 11.121], [3.401, 3.37, 10.151], [7.36, 7.719, 12.707], [0.199, 6.823, 6.101], [8.494, 9.266, 6.673], [4.538, 7.1, 5.622], [6.724, 8.22, 5.101], [3.428, 1.818, 10.635], [4.56, 4.431, 10.719], [7.877, 6.436, 6.735], [0.592, 8.653, 8.666], [2.013, 4.06, 10.719], [10.077, 9.801, 9.15], [9.074, 0.441, 9.597], [0.219, 7.407, 11.343], [6.128, 8.84, 12.869], [7.638, 0.006, 8.911], [7.732, 6.5, 11.698], [4.179, 1.004, 12.93], [3.407, 5.007, 6.602], [8.854, 4.558, 8.53], [1.16, 6.267, 12.076], [5.357, 8.448, 6.04], [7.756, 5.176, 12.602], [4.016, 9.436, 6.382], [1.437, 0.725, 11.98], [8.147, 7.855, 5.89], [7.968, 3.675, 6.271], [6.979, 1.038, 6.563], [7.304, 10.127, 7.384], [3.098, 0.678, 11.816], [5.195, 5.782, 10.019], [9.56, 3.039, 16.258], [4.506, 4.257, 7.518], [0.11, 7.644, 7.503], [5.345, 5.358, 8.431], [4.938, 8.248, 13.74], [3.329, 9.028, 7.83], [9.567, 7.525, 5.123], [6.842, 2.643, 6.899], [7.865, 3.23, 10.854], [9.986, 0.39, 13.684], [3.196, 9.511, 11.458], [8.142, 2.98, 15.47], [4.264, 7.106, 10.409], [1.842, -0.427, 17.824], [6.666, 6.234, 10.521], [1.256, 4.59, 12.062], [0.226, 8.779, 12.266], [9.225, 0.325, 11.227], [10.252, 2.911, 23.513], [6.577, 8.373, 17.959], [1.203, 7.58, 18.533], [10.25, 9.602, 21.988], [5.0, 8.483, 21.7], [6.769, 4.648, 19.864], [4.977, 5.727, 19.302], [5.0, 5.761, 21.501], [5.001, 3.232, 21.691], [6.748, 2.912, 23.51], [3.215, 9.843, 19.87], [8.5, 8.487, 21.695], [4.961, 0.811, 19.184], [6.75, 4.35, 21.981], [10.253, 5.718, 23.453], [10.248, 0.468, 23.464], [8.857, 4.999, 17.825], [1.499, 8.482, 21.696], [7.252, 4.292, 15.636], [3.359, 7.008, 19.676], [1.499, 7.009, 23.085], [6.54, 7.075, 19.522], [3.255, 3.203, 17.757], [8.501, 3.237, 21.699], [7.423, 1.551, 15.819], [2.7, 8.447, 16.204], [9.616, 5.291, 14.349], [3.278, 8.47, 18.306], [5.008, 0.511, 21.504], [8.5, 5.764, 21.498], [3.247, 8.158, 23.515], [6.707, 1.843, 19.251], [10.273, 4.867, 19.855], [0.226, 9.748, 16.032], [10.361, 3.508, 18.13], [1.5, 1.763, 23.089], [8.248, 5.959, 19.501], [5.0, 7.011, 23.088], [3.222, 4.506, 19.823], [8.485, 2.93, 13.821], [10.252, 4.348, 21.982], [3.251, 5.715, 23.457], [1.505, 5.759, 21.499], [10.248, 8.159, 23.512], [3.25, 9.596, 21.987], [10.264, 8.729, 17.846], [6.749, 5.718, 23.456], [6.75, 8.16, 23.513], [8.501, 0.516, 21.504], [1.453, 0.871, 19.381], [1.502, 3.23, 21.695], [8.803, 0.475, 17.54], [3.251, 2.909, 23.512], [3.251, 4.348, 21.982], [8.499, 7.014, 23.083], [5.002, 1.764, 23.086], [3.253, 0.467, 23.456], [8.333, 0.838, 19.493], [1.496, 0.509, 21.506], [6.887, 9.804, 19.679], [8.655, 7.799, 18.547], [6.75, 9.602, 21.988], [8.71, 5.925, 16.083], [10.285, -0.588, 19.687], [4.688, 4.587, 17.69], [8.501, 1.764, 23.09], [1.47, 4.678, 17.829], [9.951, 7.405, 16.258], [6.755, 0.469, 23.464], [2.866, 3.576, 15.569], [4.535, 1.735, 17.368], [1.666, 5.838, 19.451], [4.932, 9.697, 17.903], [4.87, 7.223, 17.681], [5.223, 5.788, 15.681], [0.913, 2.048, 14.861], [3.207, 1.912, 19.497], [1.933, 3.956, 13.402], [7.151, 9.8, 16.415], [2.623, 7.859, 13.779], [7.793, 0.467, 16.626], [7.18, 7.134, 16.26], [6.72, 1.644, 12.172], [8.804, 9.014, 14.608], [3.211, 5.677, 14.394], [4.939, 0.301, 15.332], [10.09, 2.067, 19.529], [2.716, 4.445, 14.53], [2.501, 0.31, 15.145]]}, "run_times": ["melt and quench of 2 cells with the learned potential PET-MAD, 64 runs (161 atoms): 2,542 to 6,473 s each on 4 vCPUs (AMD EPYC, Intel Xeon).", "r²SCAN relaxation, 127 runs (161 atoms): 115 to 875 s each on 16 vCPUs (AMD EPYC, Intel Xeon).", "HSE06 single point, 4 runs (161 atoms): 391 to 465 s each on 16 vCPUs (AMD EPYC)."]}